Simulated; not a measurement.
{"series": "Hf on Ge in rutile GeO₂", "what_changes": "the dopant's concentration, and with it the shape of its ordered array", "about": "These values are gathered from the members' own records, and the series may have further members that aren't given here. A pair of members is compared in the methods that have both. The methods disagree on it if two put it in opposite orders, each by more than any stated margin, and it's otherwise too close to tell if one is within that margin. Signs are counted likewise. A percentage is null where the mean size is within the margin. Agreement between methods doesn't show that they're right.", "quantities": [{"quantity": "free electrons for each dopant, with holes negative", "methods_and_checks": ["Plane-wave PAW calculations in VASP 6.6.1 (our patched build) of ordered supercells with the undoped lattice, on r²SCAN's structures (with rVV10 in a layered host), with no spin–orbit coupling. Our own script unfolds their bands onto the host's."], "members": [{"member": "2.08% of the Ge sites (7.5×10²⁰ cm⁻³)", "r²SCAN": 0.0, "TASK": 0.0, "LAK": 0.0}, {"member": "4.17% of the Ge sites (1.5×10²¹ cm⁻³)", "HSE06": 0.0, "r²SCAN": 0.0, "TASK": 0.0, "LAK": 0.0}, {"member": "6.25% of the Ge sites (2.2×10²¹ cm⁻³)", "HSE06": 0.0, "r²SCAN": 0.0, "TASK": 0.0, "LAK": 0.0}], "agreement": {"margin": 0.15, "all methods": {"on_each_member's_sign": {"agree": 0, "disagree": 0, "too_close_to_tell": 3}, "on_each_pair's_order": {"agree": 0, "disagree": 0, "too_close_to_tell": 3}}, "TASK against r²SCAN": {"on_each_member's_sign": {"agree": 0, "disagree": 0, "too_close_to_tell": 3}, "on_each_pair's_order": {"agree": 0, "disagree": 0, "too_close_to_tell": 3}, "mean_difference": 0.0, "mean_absolute_difference_as_percent_of_the_mean_size": null, "mean_absolute_difference_in_changes_between_members_as_percent_of_their_mean_size": null}, "LAK against r²SCAN": {"on_each_member's_sign": {"agree": 0, "disagree": 0, "too_close_to_tell": 3}, "on_each_pair's_order": {"agree": 0, "disagree": 0, "too_close_to_tell": 3}, "mean_difference": 0.0, "mean_absolute_difference_as_percent_of_the_mean_size": null, "mean_absolute_difference_in_changes_between_members_as_percent_of_their_mean_size": null}, "HSE06 against r²SCAN": {"on_each_member's_sign": {"agree": 0, "disagree": 0, "too_close_to_tell": 2}, "on_each_pair's_order": {"agree": 0, "disagree": 0, "too_close_to_tell": 1}, "mean_difference": 0.0, "mean_absolute_difference_as_percent_of_the_mean_size": null, "mean_absolute_difference_in_changes_between_members_as_percent_of_their_mean_size": null}}}, {"quantity": "the gap between the cell's own filled and empty bands, at the undoped lattice, in eV", "methods_and_checks": ["Plane-wave PAW calculations in VASP 6.6.1 (our patched build) of ordered supercells with the undoped lattice, on r²SCAN's structures (with rVV10 in a layered host), with no spin–orbit coupling. Our own script unfolds their bands onto the host's. It's over the k-points that were run, and counts the dopant's own bands. It's negative where they overlap, and isn't given where the carriers are clearly free or a band is partly filled."], "members": [{"member": "2.08% of the Ge sites (7.5×10²⁰ cm⁻³)", "r²SCAN": 2.562, "TASK": 3.49, "LAK": 2.979}, {"member": "4.17% of the Ge sites (1.5×10²¹ cm⁻³)", "HSE06": 3.939, "r²SCAN": 2.675, "TASK": 3.606, "LAK": 3.092}, {"member": "6.25% of the Ge sites (2.2×10²¹ cm⁻³)", "HSE06": 4.032, "r²SCAN": 2.77, "TASK": 3.698, "LAK": 3.186}], "agreement": {"margin": 0.01, "all methods": {"on_each_member's_sign": {"agree": 3, "disagree": 0}, "on_each_pair's_order": {"agree": 3, "disagree": 0}}, "TASK against r²SCAN": {"on_each_member's_sign": {"agree": 3, "disagree": 0}, "on_each_pair's_order": {"agree": 3, "disagree": 0}, "mean_difference": 0.929, "mean_absolute_difference_as_percent_of_the_mean_size": 34.8, "mean_absolute_difference_in_changes_between_members_as_percent_of_their_mean_size": 1.4}, "LAK against r²SCAN": {"on_each_member's_sign": {"agree": 3, "disagree": 0}, "on_each_pair's_order": {"agree": 3, "disagree": 0}, "mean_difference": 0.417, "mean_absolute_difference_as_percent_of_the_mean_size": 15.6, "mean_absolute_difference_in_changes_between_members_as_percent_of_their_mean_size": 0.5}, "HSE06 against r²SCAN": {"on_each_member's_sign": {"agree": 2, "disagree": 0}, "on_each_pair's_order": {"agree": 1, "disagree": 0}, "mean_difference": 1.26, "mean_absolute_difference_as_percent_of_the_mean_size": 46.4, "mean_absolute_difference_in_changes_between_members_as_percent_of_their_mean_size": 2.1}}}, {"quantity": "the change in the gap between the host's band edges, at the undoped lattice, in eV", "methods_and_checks": ["Plane-wave PAW calculations in VASP 6.6.1 (our patched build) of ordered supercells with the undoped lattice, on r²SCAN's structures (with rVV10 in a layered host), with no spin–orbit coupling. Our own script unfolds their bands onto the host's. None of these functionals has the carriers' dynamical screening, which narrows a real doped crystal's gap, and only the hybrid has part of their exchange. The gap's narrowing by carriers missed our check: for Si in β-Ga₂O₃ and Zn in GaAs, HSE06 gave only about 12% of that inferred from measurements, and the meta-GGAs about 5%. For 11 isovalent dopants in tetrahedral hosts and In₂O₃, HSE06's change of gap, with the lattice free, always had the measured sign, and a median error of 0.02 eV, or 18% (15 to 34% in the meta-GGAs). It missed our check on the differences between one host's dopants. The array's shape matters. For 147 dopants in two shapes of cell, scaled to one concentration, r²SCAN's change of gap differed by a median of 0.012 eV (28% of it), and for one in ten by over 0.04 eV, or more than its own size. The edges are the host's own, at Γ and at Γ, and each is the mean of any states that the dopant splits, at one k-point of the cell. Its own states, a split-off one or another valley may lie further into the gap."], "members": [{"member": "2.08% of the Ge sites (7.5×10²⁰ cm⁻³)", "r²SCAN": 0.109, "TASK": 0.111, "LAK": 0.109}, {"member": "4.17% of the Ge sites (1.5×10²¹ cm⁻³)", "HSE06": 0.219, "r²SCAN": 0.221, "TASK": 0.22, "LAK": 0.222}, {"member": "6.25% of the Ge sites (2.2×10²¹ cm⁻³)", "HSE06": 0.312, "r²SCAN": 0.316, "TASK": 0.32, "LAK": 0.319}], "agreement": {"margin": 0.01, "all methods": {"on_each_member's_sign": {"agree": 3, "disagree": 0}, "on_each_pair's_order": {"agree": 3, "disagree": 0}}, "TASK against r²SCAN": {"on_each_member's_sign": {"agree": 3, "disagree": 0}, "on_each_pair's_order": {"agree": 3, "disagree": 0}, "mean_difference": 0.00167, "mean_absolute_difference_as_percent_of_the_mean_size": 1.1, "mean_absolute_difference_in_changes_between_members_as_percent_of_their_mean_size": 2.4}, "LAK against r²SCAN": {"on_each_member's_sign": {"agree": 3, "disagree": 0}, "on_each_pair's_order": {"agree": 3, "disagree": 0}, "mean_difference": 0.00133, "mean_absolute_difference_as_percent_of_the_mean_size": 0.6, "mean_absolute_difference_in_changes_between_members_as_percent_of_their_mean_size": 1.4}, "HSE06 against r²SCAN": {"on_each_member's_sign": {"agree": 2, "disagree": 0}, "on_each_pair's_order": {"agree": 1, "disagree": 0}, "mean_difference": -0.003, "mean_absolute_difference_as_percent_of_the_mean_size": 1.1, "mean_absolute_difference_in_changes_between_members_as_percent_of_their_mean_size": 2.1}}}, {"quantity": "the change in the gap once the lattice is free, in eV", "methods_and_checks": ["Plane-wave PAW calculations in VASP 6.6.1 (our patched build) of ordered supercells with the undoped lattice, on r²SCAN's structures (with rVV10 in a layered host), with no spin–orbit coupling. Our own script unfolds their bands onto the host's. None of these functionals has the carriers' dynamical screening, which narrows a real doped crystal's gap, and only the hybrid has part of their exchange. The gap's narrowing by carriers missed our check: for Si in β-Ga₂O₃ and Zn in GaAs, HSE06 gave only about 12% of that inferred from measurements, and the meta-GGAs about 5%. For 11 isovalent dopants in tetrahedral hosts and In₂O₃, HSE06's change of gap, with the lattice free, always had the measured sign, and a median error of 0.02 eV, or 18% (15 to 34% in the meta-GGAs). It missed our check on the differences between one host's dopants. The array's shape matters. For 147 dopants in two shapes of cell, scaled to one concentration, r²SCAN's change of gap differed by a median of 0.012 eV (28% of it), and for one in ten by over 0.04 eV, or more than its own size. The edges are the host's own, at Γ and at Γ, and each is the mean of any states that the dopant splits, at one k-point of the cell. Its own states, a split-off one or another valley may lie further into the gap. To that is added the undoped host's change of gap, in r²SCAN, under the strain that would free the doped cell."], "members": [{"member": "2.08% of the Ge sites (7.5×10²⁰ cm⁻³)", "r²SCAN": 0.008, "TASK": 0.011, "LAK": 0.009}, {"member": "4.17% of the Ge sites (1.5×10²¹ cm⁻³)", "HSE06": 0.016, "r²SCAN": 0.018, "TASK": 0.017, "LAK": 0.019}, {"member": "6.25% of the Ge sites (2.2×10²¹ cm⁻³)", "HSE06": 0.007, "r²SCAN": 0.011, "TASK": 0.014, "LAK": 0.013}], "agreement": {"margin": 0.01, "all methods": {"on_each_member's_sign": {"agree": 1, "disagree": 0, "too_close_to_tell": 2}, "on_each_pair's_order": {"agree": 0, "disagree": 0, "too_close_to_tell": 3}}, "TASK against r²SCAN": {"on_each_member's_sign": {"agree": 2, "disagree": 0, "too_close_to_tell": 1}, "on_each_pair's_order": {"agree": 0, "disagree": 0, "too_close_to_tell": 3}, "mean_difference": 0.00167, "mean_absolute_difference_as_percent_of_the_mean_size": 18.9, "mean_absolute_difference_in_changes_between_members_as_percent_of_their_mean_size": null}, "LAK against r²SCAN": {"on_each_member's_sign": {"agree": 2, "disagree": 0, "too_close_to_tell": 1}, "on_each_pair's_order": {"agree": 0, "disagree": 0, "too_close_to_tell": 3}, "mean_difference": 0.00133, "mean_absolute_difference_as_percent_of_the_mean_size": 10.8, "mean_absolute_difference_in_changes_between_members_as_percent_of_their_mean_size": null}, "HSE06 against r²SCAN": {"on_each_member's_sign": {"agree": 1, "disagree": 0, "too_close_to_tell": 1}, "on_each_pair's_order": {"agree": 0, "disagree": 0, "too_close_to_tell": 1}, "mean_difference": -0.003, "mean_absolute_difference_as_percent_of_the_mean_size": 20.7, "mean_absolute_difference_in_changes_between_members_as_percent_of_their_mean_size": null}}}, {"quantity": "the lattice's mean linear strain over the dopants' density, in Å³", "methods_and_checks": ["r²SCAN in VASP 6.6.1 (our patched build): the stress of an ordered supercell, relaxed at the undoped lattice, over the host's stiffness. Against measured lattices, for 17 dopants in Si, Ge, diamond, GaAs, GaSb and two oxides, the median error in the strain over the dopants' density was 0.25 Å³, or 9%, with every sign right, which passed our check. In those oxides, Nb's in SrTiO₃ was 1% too large, and Sn's in In₂O₃ 37% too small. It has no layered host."], "members": [{"member": "2.08% of the Ge sites (7.5×10²⁰ cm⁻³)", "r²SCAN": 3.17}, {"member": "4.17% of the Ge sites (1.5×10²¹ cm⁻³)", "r²SCAN": 3.21}, {"member": "6.25% of the Ge sites (2.2×10²¹ cm⁻³)", "r²SCAN": 3.21}]}]}